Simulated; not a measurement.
{"property": "core-level binding energies and their shifts (XPS)", "surface": "Ru(0001), with a quarter layer of O in hcp hollows (2×2)", "species": "SF4 (sulfur tetrafluoride), adsorbed whole. Its S is bonded to 2 Ru of the surface; 2 of its F are each bonded to 1 Ru of the surface. Within the slab 1 Ru–O bond opened and 1 Ru–O bond formed.", "structure_from": "r²SCAN+rVV10 in our DFT code relaxed it, after a search with a learned potential. It's the lowest structure found in which the adsorbate stays whole, but the search also met a lower product of a reaction. In that functional it lies at -0.93 eV from the clean slab and the free adsorbate.", "series": ["Core levels after adsorption of fluorinating gases on Ru(0001), with a quarter layer of O in hcp hollows (2×2), changing the gas", "Core levels after adsorption of compounds of S on Ru(0001), with a quarter layer of O in hcp hollows (2×2), changing the ligands", "Core levels after adsorption of the compounds MF4 on Ru(0001), with a quarter layer of O in hcp hollows (2×2), changing the central atom M", "Core levels after adsorption of SF4 on the metals, nitrides and oxides that meet in selective deposition, changing the surface", "Core levels after adsorption of SF4 on Ru(0001), changing how the surface is ended"], "slab": "The slab was cut from the bulk crystal, with 4 atomic layers. The lowest 2 are held at the bulk's places. Here its cell has 64 Ru, 4 O, S and 4 F in all, on 1.01 nm², which makes 0.99 of the added species per nm².", "definition": "A binding energy is the energy that takes one electron out of that atom's core shell, with the other electrons relaxed and the nuclei held, as in the main line of an X-ray photoelectron spectrum (XPS). It counts from the Fermi level. For a shift from a gas, the clean face's work function is added. A shift is this line less the other, so that a positive one is a higher binding energy. Its initial-state part is the change in the depth of the shell's Kohn–Sham level without a hole, and its final-state part is the rest, which is negative where the hole is better screened. Satellites, multiplets and vibrations are left out.", "method": "Plane-wave PAW DFT in VASP 6.6.1, in r²SCAN, RPBE and PBEsol, all on that one structure, with a cutoff of 450 eV, real-space projectors, Gaussian smearing of 0.15 eV, a shifted 3×3 mesh, and the Coulomb kernel cut off across the vacuum. The PAW files are Ru, O, S_GW and F. Each energy is the difference of two self-consistent total energies, with and without the hole (ΔSCF). The hole is spherical and has no spin, and the rest of the core is frozen. The runs have no spin. The electron goes to the Fermi level. Our own classical correction, for a charge and its mirror image with the calculated dipole, takes out the repulsion of the hole's periodic images. Charges are Bader's, from critic2, and count the hole's own. They're only a rough guide to a shift, since a hole makes its atom's basin swell, and the border between two atoms of one element moves easily. So a species' gain of Bader electrons overstates what the hole draws from the slab, most of all where its atom is bonded to the surface. A bond here is a distance within about 0.4 Å of the sum of two covalent radii.", "scale": "The calculation gives only differences, so each functional is made to match one measured line of each element, which no shift depends on: S 2p3/2 at 170.2 eV in H2S gas (as given by Jolly, 1980); F 1s at 694.31 eV in HF gas (as given by Beach, 1985); Ru 3d5/2 at 280 eV from the Fermi level in ruthenium (as given by the X-Ray Data Booklet).", "known_errors": "Our lab check was on faces of metals, clean and with atoms or small molecules. r²SCAN missed 19 measured shifts of the substrate's own top atoms by 0.07 eV on average, or 20% of their mean size (RPBE by 0.06 eV and PBEsol by 0.06 eV), and by 0.1 at most, and had the right sign in 15 of the 15 of 0.2 eV or more. It missed 34 binding energies by 0.20 eV on average, or 0.05% (RPBE by 0.26 eV and PBEsol by 0.27 eV), and by 0.7 at most. In a change of those from one species or surface to another it missed by 0.29 eV, or 23% of the changes' mean size. That met our own marks. It had no case like this one, with such a species on this sort of substrate, so these values' errors may be larger. On the molecules by which we chose the PAW files, r²SCAN's shifts differed on average from those of all-electron PySCF, whose whole core relaxes, by 0.29 eV for S (6%; 6 molecules; 0.05 eV in the final-state part alone), 0.03 eV for F (3%; 8 molecules; 0.01 eV in the final-state part alone) and 0.34 eV for Ru (5%; 3 molecules; 0.07 eV in the final-state part alone). In tests on Al, Cu or Ru, a line moved by 0.02 eV on average and 0.07 at most with the holes twice as far apart, at the same coverage (6 holes, in PBEsol); by 0.01 eV on average and 0.02 at most with a finer k-mesh (6 holes, in PBEsol); by 0.04 eV on average and 0.14 at most with a cutoff of 600 eV and exact projectors (6 holes, in r²SCAN). At the top of a tall species the holes' distance moved one by 0.11 eV. No thicker slab of a metal was tested. No shift of a surface species from a free molecule was checked against measurements, and such a one also has the error of the face's vacuum level. The lines are for this coverage, and include the field of the species in the other cells. In three PBEsol tests outside metals, a quarter of the coverage moved a line by 0.14 to 0.37 eV, or 14 to 27% of the species' change to the vacuum level. A line also depends on its structure: bonds 0.02 Å shorter moved one molecule's Hf 4f by 0.22 eV.", "substrate": {"about": "Its own lines are of a hole in a supercell of 96 atoms of the bulk crystal, at the slab's calculated lattice. The scales' crystals have lattices of their own, so even a pure metal's line can differ a little from the one that sets its scale.", "binding_energy_eV": {"Ru 3d5/2": {"r²SCAN": 279.99, "RPBE": 280.0, "PBEsol": 279.99}}, "clean_face's_work_function_eV": {"r²SCAN": 5.21, "RPBE": 5.02, "PBEsol": 5.3}, "work_function_with_the_species_in_r²SCAN_eV": 5.88}, "lines": [{"line": "S 2p3/2", "atom": "S1", "which_is": "S in SF4, bonded to 4 F, and to 2 Ru of the surface", "atoms_like_it_with_itself": 1, "bond_lengths_ang": {"F": [1.61, 1.61, 1.78, 1.84], "surface Ru": [2.35, 2.35]}, "height_over_the_clean_face's_outermost_heavy_atom_ang": 0.8, "binding_energy_eV": {"r²SCAN": 166.71, "RPBE": 166.57, "PBEsol": 166.55}, "shifts": [{"from": "free SF4's S bonded to 4 F", "eV": {"r²SCAN": -5.48, "RPBE": -5.41, "PBEsol": -5.19}, "initial-state_part_in_r²SCAN_eV": -0.79, "final-state_part_in_r²SCAN_eV": -4.69}], "in_r²SCAN": {"bader_charge_without_and_with_the_hole_e": [1.86, 1.28], "species'_gain_of_bader_electrons_with_the_hole": 1.01, "correction_for_the_hole's_images_already_included_eV": 0.0}}, {"line": "F 1s", "atom": "F2", "which_is": "F in SF4, bonded to S, and to Ru of the surface", "atoms_like_it_with_itself": 2, "bond_lengths_ang": {"S": [1.84], "surface Ru": [2.19]}, "height_over_the_clean_face's_outermost_heavy_atom_ang": 1.0, "binding_energy_eV": {"r²SCAN": 683.88, "RPBE": 683.83, "PBEsol": 683.93}, "shifts": [{"from": "free SF4's F bonded to S (the mean of 2 such atoms, at 692.80 eV in r²SCAN)", "eV": {"r²SCAN": -3.71, "RPBE": -3.77, "PBEsol": -3.58}, "initial-state_part_in_r²SCAN_eV": 0.02, "final-state_part_in_r²SCAN_eV": -3.73}], "in_r²SCAN": {"bader_charge_without_and_with_the_hole_e": [-0.6, -0.01], "species'_gain_of_bader_electrons_with_the_hole": 0.59, "range_of_the_like_atoms'_initial-state_shifts_from_this_one_eV": [0.0, 0.29], "correction_for_the_hole's_images_already_included_eV": -0.01}}, {"line": "F 1s", "atom": "F3", "which_is": "F in SF4, bonded to S", "atoms_like_it_with_itself": 2, "bond_lengths_ang": {"S": [1.61]}, "height_over_the_clean_face's_outermost_heavy_atom_ang": 2.0, "binding_energy_eV": {"r²SCAN": 684.82, "RPBE": 684.76, "PBEsol": 684.82}, "shifts": [{"from": "free SF4's F bonded to S (the mean of 2 such atoms, at 695.08 eV in r²SCAN)", "eV": {"r²SCAN": -5.05, "RPBE": -5.01, "PBEsol": -4.84}, "initial-state_part_in_r²SCAN_eV": -1.6, "final-state_part_in_r²SCAN_eV": -3.45}], "in_r²SCAN": {"bader_charge_without_and_with_the_hole_e": [-0.64, 0.02], "species'_gain_of_bader_electrons_with_the_hole": 0.71, "correction_for_the_hole's_images_already_included_eV": -0.05}}, {"line": "Ru 3d5/2", "atom": "Ru4", "which_is": "surface Ru bonded to 9 Ru, and to F of the species", "atoms_like_it_with_itself": 2, "bond_lengths_ang": {"Ru": "2.56 to 2.72", "species F": [2.3]}, "height_over_the_clean_face's_outermost_heavy_atom_ang": -1.2, "binding_energy_eV": {"r²SCAN": 279.57, "RPBE": 279.59, "PBEsol": 279.63}, "shifts": [{"from": "the substrate's own line", "eV": {"r²SCAN": -0.43, "RPBE": -0.4, "PBEsol": -0.37}, "initial-state_part_in_r²SCAN_eV": -0.36, "final-state_part_in_r²SCAN_eV": -0.07}], "in_r²SCAN": {"bader_charge_without_and_with_the_hole_e": [0.14, -0.15], "range_of_the_like_atoms'_initial-state_shifts_from_this_one_eV": [0.0, 0.29], "correction_for_the_hole's_images_already_included_eV": 0.0}}, {"line": "Ru 3d5/2", "atom": "Ru5", "which_is": "surface Ru bonded to O and 9 Ru, and to S of the species", "atoms_like_it_with_itself": 2, "bond_lengths_ang": {"O": [2.02], "Ru": "2.62 to 2.81", "species S": [2.35]}, "height_over_the_clean_face's_outermost_heavy_atom_ang": -1.1, "binding_energy_eV": {"r²SCAN": 279.98, "RPBE": 279.98, "PBEsol": 279.98}, "shifts": [{"from": "the substrate's own line", "eV": {"r²SCAN": -0.01, "RPBE": -0.02, "PBEsol": -0.02}, "initial-state_part_in_r²SCAN_eV": -0.03, "final-state_part_in_r²SCAN_eV": 0.02}], "in_r²SCAN": {"bader_charge_without_and_with_the_hole_e": [0.27, -0.06], "correction_for_the_hole's_images_already_included_eV": 0.0}}], "agreement_of_the_functionals": {"shifts_whose_sign_they_agree_on": 4, "shifts_whose_sign_they_disagree_on": 0, "other_shifts_within_0.1_eV_of_zero_in_one_or_more": 1, "their_mean_span": "0.15 eV, or 5% of the shifts' mean size"}, "clean_face's_top_atoms'_binding_energies_in_r²SCAN_eV": ["Ru bonded to O and 9 Ru, 1.1 Å deep: 280.10", "Ru bonded to 9 Ru, 1.2 Å deep: 279.49", "Ru bonded to 12 Ru, 3.2 Å deep: 280.20"], "structure": {"about": "In Å, with z along the outward normal. The atoms with lines are numbered, and the rest of the species and the slab's nearest atoms follow.", "cell_ang": [[10.788, 0.0, 0.0], [-5.394, 9.343, 0.0], [0.0, 0.0, 20.0]], "atoms": ["S1 0.00 0.00 0.00", "F2 1.60 0.91 0.11", "F3 -0.52 0.98 1.17", "Ru4 -2.13 -1.23 -2.04", "Ru5 0.59 -1.19 -1.94", "F 0.58 -0.95 1.17", "F -1.54 -0.88 0.16", "O 0.58 -2.88 -0.84", "Ru 1.90 1.10 -2.05", "Ru -0.73 1.11 -1.94", "Ru -2.13 -2.81 -4.05", "Ru -3.50 -0.44 -4.06", "Ru -0.75 -0.44 -4.07", "Ru 1.91 -0.45 -4.09", "Ru -3.53 1.06 -2.00", "Ru -0.85 -3.58 -1.99", "Ru 3.28 -1.19 -2.07", "Ru 0.58 -2.79 -4.13", "Ru -3.37 -3.63 -1.97", "Ru -4.83 -1.11 -1.98", "O -2.21 1.94 -0.84", "Ru 2.00 -3.62 -1.98", "O -4.81 -2.78 -0.88", "Ru 0.61 3.44 -2.07", "O -0.81 -6.69 -0.65"]}, "run_times": ["the ground state of a slab in VASP, in PBEsol and then RPBE and then r²SCAN (73 atoms): 1,777 s on 16 vCPUs (AMD EPYC).", "a core hole of a slab in VASP, in PBEsol and then RPBE and then r²SCAN, 5 runs (73 atoms): 1,466 to 2,080 s each on 16 vCPUs (AMD EPYC, Intel Xeon)."]}